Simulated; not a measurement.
{"formula": "KAg2SbS4", "space_group": "I-42m", "property": "the gap, split-off energies, and Rashba and valley splittings of an insulator", "method": {"name": "a study of the band edges with spin–orbit coupling, starting from the crystal as relaxed in r²SCAN+rVV10", "program": "dft", "settings": {"functional": "r2SCAN"}, "run_in": "r²SCAN with spin–orbit coupling", "as_run": ["The DFT code calculated the crystal again in r²SCAN with spin–orbit coupling, self-consistently and with no atom moved."], "in_general": "The DFT code finds the band edges self-consistently with spin–orbit coupling, on the ground state's structure. A Rashba or other linear coefficient is half the slope at which the spins' branches part, from where time reversal joins them. In r²SCAN, split-off energies lie typically 5% under the measurements in Carrier and Wei (arXiv:cond-mat/0403409). One giant Rashba splitting matches Sakano's photoemission (arXiv:1205.3005). The gaps are too narrow. The DFT code gives the levels and spins. Our own scripts take their differences and slopes, and take the crystal field out of a split-off energy by Hopfield's model."}, "notes": ["The DFT code calculated the crystal again in r²SCAN with spin–orbit coupling, self-consistently and with no atom moved."], "values": {"band_gap_with_spin–orbit_coupling_in_r²SCAN_in_eV": 0.62, "split-off_energy_of_the_valence_edge_in_r²SCAN_in_eV": null, "spin_splitting_at_the_valence_edge_in_r²SCAN_in_meV": 0, "linear_coefficient_of_the_valence_edge's_spin_splitting_in_r²SCAN_in_eV_Å": 0.03, "share_of_Rashba's_pattern_in_the_valence_edge's_spins_in_r²SCAN_in_%": 0, "share_of_the_valence_edge's_spins_on_one_axis_in_r²SCAN_in_%": null, "overall_share_of_the_valence_edge's_spins_on_one_axis_in_r²SCAN_in_%": null, "split-off_energy_of_the_conduction_edge_in_r²SCAN_in_eV": null, "spin_splitting_at_the_conduction_edge_in_r²SCAN_in_meV": 0, "linear_coefficient_of_the_conduction_edge's_spin_splitting_in_r²SCAN_in_eV_Å": 0.03, "share_of_Rashba's_pattern_in_the_conduction_edge's_spins_in_r²SCAN_in_%": 0, "share_of_the_conduction_edge's_spins_on_one_axis_in_r²SCAN_in_%": null, "overall_share_of_the_conduction_edge's_spins_on_one_axis_in_r²SCAN_in_%": null, "valley_splitting_of_the_valence_edge_in_r²SCAN_in_meV": 0}, "structure": {"cell": {"a": 6.865, "c": 8.349}, "sites": [["K", "2a", 0, 0, 0], ["Ag", "4d", 0, 0.5, 0.25], ["Sb", "2b", 0, 0, 0.5], ["S", "8i", 0.1996, 0.1996, 0.3409]], "relaxed_in": "r²SCAN+rVV10", "starting_structure": "a measured one from the Crystallography Open Database"}, "notes_on_the_results": {"notes": ["Band gap with the coupling: 0.62 eV, indirect, from the zone-boundary point k = (0, 0, 1) to Γ, against 0.62 eV without it. Here k is in the reciprocal axes of the conventional cell.", "Without the coupling, neither edge is a threefold level that lies clear of the other bands, so no split-off energy is given.", "Spins at the valence edge: the band's two branches lie within 1 meV of each other. Near the zone-boundary point k = (0, 0, 1) they have no splitting that is linear in k, or one with a coefficient under 0.05 eV Å.", "Spins at the conduction edge: the band's two branches lie within 1 meV of each other. Near Γ they have no splitting that is linear in k, or one with a coefficient under 0.05 eV Å."]}, "run_times": {"this_calculation": ["r²SCAN single point, 2 runs (8 atoms): 14 s (75 k-points) and 22 s (192 k-points) on 4 vCPUs (Intel Xeon).", "r²SCAN single point with band energies, 2 runs (8 atoms, 5×5×5 k-mesh): 11 s (bands at 6 k-points) and 28 s (bands at 66 k-points) on 4 vCPUs (Intel Xeon).", "r²SCAN+SOC single point with band energies (8 atoms, 72 k-points, with a search for the band edges over many further k-points): 23 s on 16 vCPUs (AMD EPYC).", "Together these used 11 vCPU-minutes."]}}